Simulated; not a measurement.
{"formula": "PdAgSn4", "space_group": "P4/mmm", "property": "relaxed structure and formation energy", "method": {"name": "r²SCAN", "program": "dft", "known_error": "On alloys and other crystals with few anions or none in our tests, it missed measured formation enthalpies by 0.05 eV per atom and volumes by 1.5% on average. Its competing phases and elements may have used any of our builds. Put on one zero, their energies agreed within 0.13 meV per atom in nine of ten, but about one magnetic run in fifty ended in another state."}, "notes": ["A learned potential took the relaxation's first steps, and DFT finished it. No distortion of lower symmetry was looked for, except any that an order of spins or orbitals brings, so the crystal may be unstable against one.", "The values with spin–orbit coupling rest on a further run, with no atom moved. All the others leave it out.", "The hull is built from a list of measured and predicted phases of these elements, in the same method. Most of those were relaxed by a learned potential and then loosely by DFT, which in a few left the potential's cell as it was.", "In our tests the cohesive energies of 22 transition metals missed by 0.4 eV per atom on average, and a compound carries its elements' errors in proportion.", "The states at the Fermi level are averaged over about 0.1 eV.", "The formation energy is relative to fcc Pd (ferromagnetic in r²SCAN, unlike the real metal; the moments lower that metal by about 10 meV per Pd atom), fcc Ag and grey Sn.", "Our list of phases has no other structure of this formula, so none was compared.", "r²SCAN puts grey tin, the reference for Sn, about 0.1 eV per atom too far below white tin, the metal (against the real difference in Mehl et al., arXiv:2010.07168). So a metal's formation energy can be about 0.1 eV too high for each Sn atom, as our fit to measured intermetallics also finds, with a wide scatter. That changes its energy above the hull only where elemental Sn is a competing phase."], "structure": {"cell": {"a": 4.653, "c": 6.676}, "sites": [["Pd", "1a", 0, 0, 0], ["Ag", "1d", 0.5, 0.5, 0.5], ["Sn", "4i", 0, 0.5, 0.24]], "relaxed_in": "r²SCAN", "before_relaxation": {"source": "a calculated one from the Alexandria database", "space_group": "P4/mmm", "cell": {"a": 4.672, "c": 6.792}, "sites": [["Pd", "1a", 0, 0, 0], ["Ag", "1d", 0.5, 0.5, 0.5], ["Sn", "4i", 0, 0.5, 0.2396]]}}, "values": {"formation_energy_eV_per_atom": -0.099, "energy_above_hull_meV_per_atom": 69, "cohesive_energy_eV_per_atom": 3.43, "band_gap_eV": 0.0, "states_at_fermi_level_per_eV_per_atom": 0.38, "unenhanced_sommerfeld_coefficient_mJ_per_K2_per_mol_of_atoms": 0.89, "density_g_per_cm3": 7.92, "volume_Å3_per_atom": 24.09, "magnetic_order": "none", "formation_energy_with_spin_orbit_eV_per_atom": -0.095, "band_gap_with_spin_orbit_eV": 0.0, "states_at_fermi_level_with_spin_orbit_per_eV_per_atom": 0.38, "dimensions_of_bonding": 3, "is_polar": false, "nearest_neighbours_Å": {"Pd–Sn": 2.82, "Ag–Sn": 2.9}, "neighbours": {"Pd": "8 Sn at 2.82 Å [cube]", "Ag": "8 Sn at 2.90 Å [cube]", "Sn": "2 Pd at 2.82 Å, 2 Ag at 2.90 Å and 6 Sn (1 at 3.20, 4 at 3.29 and 1 at 3.47 Å)"}, "lowest_mixture_of_other_formulas": [{"formula": "PdSn2", "space_group": "Fm-3m", "share_of_atoms": 0.5, "formation_energy_eV_per_atom": -0.338, "structure_is_by_analogy": true}, {"formula": "Sn", "share_of_atoms": 0.333}, {"formula": "Ag", "share_of_atoms": 0.167}], "energy_above_that_mixture_meV_per_atom": 69}, "notes_on_the_results": {"notes": ["The PdSn₂ in the mixture lies 7 meV per atom below a measured form, which is in space group I4_1/acd (COD 1536200).", "No lower state came from starting with parallel spins."]}, "run_times": {"relaxation_and_ground_state": ["The learned potential PET-MAD, first guess at the structure, which DFT may not use (6 atoms): 13 s on 4 vCPUs (Intel Xeon).", "r²SCAN single point, 5 runs (6 atoms): from 7 s (216 k-points, light settings) to 14 s (640 k-points) on 4 vCPUs (Intel Xeon), summing to 52 s.", "r²SCAN relaxation (6 atoms, 256 k-points, 5 steps): 23 s on 4 vCPUs (Intel Xeon).", "r²SCAN single point with band energies (6 atoms, 294 k-points, bands at 157 k-points): 20 s on 4 vCPUs (Intel Xeon).", "r²SCAN single point with density of states (6 atoms, 245 k-points, 1,960-point k-mesh for the density of states): 17 s on 4 vCPUs (Intel Xeon).", "r²SCAN+SOC single point with density of states (6 atoms, 245 k-points, 1,960-point k-mesh for the density of states): 25 s on 16 vCPUs (Intel Xeon).", "Together these used 15 vCPU-minutes."]}}